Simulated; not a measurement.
{"defect": "S in place of Si", "passivant": "H", "place": "3.7 Å into the Si from interface 1, Si(001) under SiO₂", "stack": "SiO₂ on Si(001) (model 3)", "series": ["H beside an impurity on one Si site of Si (at Si85) in a stack of SiO₂ on Si(001) (model 3), by the impurity"], "model": "The clean cell has 208 atoms and is 10.9 × 10.9 Å in the plane. It repeats 18 Å of Si and 12 Å of amorphous SiO₂, with no vacuum. In the plane the Si has r²SCAN's lattice constant (a = 5.444 Å). The film is one small, fully bonded network of about 2.2 g/cm³, which stands in for the glass. The channel's atoms with one, two and three bonds to O number 2, 5 and 2 at interface 1, and 2, 5 and 0 at interface 2. The cell is one of 48 networks that were annealed by switching bonds under a model of springs, with six H atoms on chosen sorts of site. The learned potential PET-MAD relaxed the lowest, and r²SCAN chose among eight for a low energy, a clean gap, a small field in the channel and a usual density. The cell was aged until 47 anneals and pushes with PET-MAD proposed nothing that r²SCAN put 0.01 eV lower. r²SCAN then relaxed its atoms and its period. A real interface has many local structures, and this is only one. The disorder of so small a cell leaves a built-in field of about 0.5 V/nm in the film, in HSE06, which shifts its levels with depth.", "method": "Plane-wave PAW DFT in our DFT code, with waves that fade out about a cutoff of 510 eV and end at 561, the one k-point (¼, ¼, ¼) and 0.01 eV of Gaussian smearing. The meta-GGA r²SCAN and the screened hybrid HSE06 each relaxed all the atoms, at a fixed lattice. The learned potential PET-MAD, which knows no charge, relaxed 46 starts of the bare defect and 84 with the passivant, and proposed their forms. Rough neutral single points, and then the relaxed states' orbitals, suggested which charges could be stable with the Fermi level between about -0.2 and 1.4 eV on HSE06's scale below. No charge past ±4 was tried, nor past ±2 in a cell that differs from the clean one only by an O atom or an added H. r²SCAN relaxed the likeliest forms, and any that were built by rule, with the charge +2, +1, 0, −1 or −2 when bare and +3, +2, +1, 0 or −1 with the passivant. In each charge that the bare defect or the passivated one held, it also relaxed any new form among the lowest two that another learned potential found from those forms and 32 or more distortions. For the bare and the passivated defect that search had two rounds, whose starts and forms are counted together, repeats included. The second had more and other distortions, and handed up to twice as many forms to r²SCAN. HSE06 relaxed the lowest of them, and further starts. Each charge's lowest state was then solved again with a free spin and a search for lower electronic states. A charge counts only if it stays at the defect, and its periodic images are removed by this study's own solution of Komsa and Pasquarello's model for layered dielectrics. The single points are only of the charges that HSE06 holds. So small a cell can't show a shallow level. A layer's band edges are calculated apart, in the same functional on a k-mesh, and lined up by the potential at its inner atoms. They are the bulk material's, and lack a thin layer's confinement, though a monolayer's are those of the lone sheet. A crystal's have r²SCAN's shift from spin–orbit coupling, which nothing else has, and a glass's lie in the tails of its bands. No energy has vibrations or temperature.", "known_errors": "Against 10 measured activation energies of H₂'s reaction with dangling bonds and of the H's loss, with zero-point terms, HSE06 was 0.35 eV off on average (16% of their size). That missed our marks, but beat predicting no change between like cases. The others' mean misses were: HISS 0.36 eV (17%), r²SCAN 0.39 eV (18%). At the Si and Ge of a channel, its barriers counted from H₂ in the gas were on average 0.33 eV too low (21%), and its energies to free an H atom 0.48 eV too high (18%). Some of the measured barriers count from H₂ dissolved in the oxide, which could move that first error by 0.1 eV (6%) either way. Those are all in Si, SiGe, SiC or SiO₂, and no other material's, passivant's or step's energy was checked. r²SCAN's anharmonic X–H stretches were on average 2.6% from 12 measured ones, some of them on free surfaces. That failed our check, as it did no better between like cases than predicting no change. Against 10 measured levels of dangling bonds at Si and SiC under SiO₂, HSE06 was 0.58 eV off on average (28% of the gap). That failed our check, as it did no better between like cases than predicting no change. On Si its +1/0 levels were on average 0.31 eV too low (28%), and its 0/−1 levels 0.13 eV too high (12%). On SiC those of a C adatom over a second-layer C, which may not be the measured centre, were 2.01 eV too high (62%). Against 46 measured levels of main-group defects in bulk crystals, placed in the middle of such stacks' channels, HSE06 gave a value for 43, and was 0.13 eV off on average (7% of the gap). That missed our marks, but beat predicting no change between like cases. Against 24 measured levels of transition metals placed likewise, HSE06 was 0.18 eV off on average (13% of the gap). That passed our check. Against 9 measured levels in insulators, which are less surely assigned, HSE06 gave a value for 7, and was 0.54 eV off on average (8% of the insulator's calculated gap), mostly too low. That missed our marks, but beat predicting no change between like cases. Against 36 measured valence offsets at insulators, HSE06 was 0.73 eV off on average (36% of their size), mostly too low. That missed our marks, but beat predicting no change between like cases. HSE06's isotropic hyperfine couplings were a median of 22% from 9 measured ones. That missed our marks, but beat predicting no change between like cases. This stack's HSE06 barrier for holes from Si into amorphous SiO₂, as a mean over its interfaces, is 0.69 eV (15%) under the median of 4 laboratories' measurements. This stack's HSE06 barrier for electrons from the valence edge of Si into amorphous SiO₂, as a mean over its interfaces, is 0.55 eV (13%) under the median of 2 laboratories' measurements. A 4×4 k-mesh moved r²SCAN's formation energies of seven defects by up to 0.03 eV (about 1%) in a stack on Si that is 12 Å wide, and a Si vacancy's by 0.18 eV (about 5%) in one of 11 Å. The search for forms had one round unless the method says two, and it can miss a lower one, above all in a glass. After one round, a harder search put some charge over 0.1 eV lower in r²SCAN in 18 of 70 random defects, by 0.55 eV on average (19% of those formation energies) and up to 1.3. After two, a third round did so in 8 of 50 others, by 0.47 eV on average (23% of those formation energies) and up to 1.0. A state with fewer than two unpaired electrons had our DFT code's light search for lower electronic states, and its standard one lowered none of 180 such states. In 139 defects, VASP's r²SCAN levels on the same structures differed by 0.02 eV on average (0.8% of the first layer's HSE06 gap). In 73 cases drawn at random, a wider search from another seed found a passivated form over 0.1 eV lower in r²SCAN for 21, by up to 3.44 eV (74% of its binding energy). In 69 cases, VASP's r²SCAN binding energy on the same structures differed by 0.03 eV on average (0.5%).", "notes": ["The lone interstitial: In HSE06's charge +1 it brings the new bonds Si55–H209 and Si64–H209. In HSE06's charge −1 it brings the new bond Si64–H209.", "At a level outside the gap of Si, one of the two charges would in time give its carrier to those bands. It stays at the defect here, since this thin cell's gap is wider or its own atoms hold it.", "With the passivant: In charge −1 the atoms ended in different forms in HSE06 and r²SCAN, so part of their difference is one of structure."], "conventions": "Edges, levels and orbitals count from each functional's own valence edge of Si, where that layer comes nearest to the bare defect, though a lone interstitial inside that layer counts from the edge at its own place. A built-in field makes that edge vary with depth, which moves any energy that changes the charge. A binding energy is what it takes to remove the passivant, and a reaction energy is negative where passivation gives energy off. An energy at an edge or at mid-gap has the Fermi level there in Si, and each defect in its lowest held charge. Atoms keep their numbers in the clean stack, added ones follow those, and z runs across the layers. Each near atom is at its periodic image nearest the defect, so a bond may cross the cell's edge. An IAO charge is an atom's charge in our DFT code's intrinsic atomic orbitals.", "band_edges_eV": {"HSE06": {"Si": {"valence": 0.0, "conduction": 1.13}, "amorphous SiO₂": {"valence": -3.42, "conduction": 4.05}}, "HISS": {"Si": {"valence": 0.0, "conduction": 1.41}, "amorphous SiO₂": {"valence": -3.92, "conduction": 4.63}}, "TASK": {"Si": {"valence": 0.0, "conduction": 1.0}, "amorphous SiO₂": {"valence": -3.23, "conduction": 5.27}}, "r²SCAN": {"Si": {"valence": 0.0, "conduction": 0.76}, "amorphous SiO₂": {"valence": -2.84, "conduction": 3.52}}, "G₀W₀ from HSE06, in the bulk crystal, on HSE06's scale, with no like correction to the defect's levels": {"known_error": "G₀W₀'s edges aren't shown to be better than the hybrids'. It has no vertex terms or vibrations, its gap of Si is 1.41 eV, or 26% over the 1.12 measured at room temperature, and a start from r²SCAN made seven crystals' gaps 6 to 15% narrower.", "Si": {"valence": -0.55, "conduction": 0.86}}}, "binding_energy_eV": {"against a free H atom": {"with both in charge +1": {"HSE06": 2.92, "HISS": 2.99, "r²SCAN": 2.91}, "with both in charge 0": {"HSE06": 2.43, "HISS": 2.52, "r²SCAN": 2.53}, "at the valence edge": {"HSE06": 2.92, "HISS": 2.99, "r²SCAN": 2.91}, "at mid-gap": {"HSE06": 2.92, "HISS": 2.99, "r²SCAN": 2.91}, "at the conduction edge": {"HSE06": 2.49, "HISS": 2.61, "r²SCAN": 2.64}}, "against interstitial H, as found at one place 8.3 Å into the Si": {"at the valence edge, where HSE06 gives that the charge +1": {"HSE06": 1.53, "r²SCAN": 1.65}, "at mid-gap, where HSE06 gives that the charge +1": {"HSE06": 2.1, "r²SCAN": 2.03}, "at the conduction edge, where HSE06 gives that the charge −1": {"HSE06": 1.5, "r²SCAN": 1.7}}}, "reaction_energy_at_mid-gap_eV": {"exchanging atoms with H₂ molecules": {"HSE06": -0.65, "HISS": -0.73, "r²SCAN": -0.58}}, "effect on the gap of Si": {"bare, it has a deep level in the gap; with the passivant, it has the charge +1 across the gap, as a fixed charge or an ionised donor": ["HSE06", "HISS", "r²SCAN"], "bare, it has a deep level in the gap; with the passivant, it has a deep level in the gap": ["TASK"]}, "lowest_held_charges_as_the_Fermi_level_rises_through_that_gap": {"bare": {"HSE06": ["+1", "0"], "HISS": ["+1", "0"], "TASK": ["+1", "0"], "r²SCAN": ["+1", "0"]}, "passivated": {"HSE06": ["+1"], "HISS": ["+1"], "TASK": ["+1", "0"], "r²SCAN": ["+1"]}}, "charge_transition_levels_eV": {"bare": {"+2/+1": {"HSE06": -0.11, "HISS": -0.02, "TASK": -0.39, "r²SCAN": -0.33}, "+1/0": {"HSE06": 0.7, "HISS": 1.02, "TASK": 0.57, "r²SCAN": 0.48}}, "passivated": {"+1/0": {"HSE06": 1.19, "HISS": 1.49, "TASK": 1.0, "r²SCAN": 0.86}, "0/−1": {"HSE06": 1.25, "HISS": 1.52, "TASK": 1.19, "r²SCAN": 0.99}}}, "agreement_of_the_functionals": {"spread_of_the_binding_energy_at_mid-gap": "0.08 eV, or 3% of HSE06's binding energy", "all_give_the_reaction_with_the_elements_one_sign": true}, "bare_at_mid-gap_in_HSE06": [{"charge": "+1", "net_spin_moment_mu_B": 1, "atoms": [{"atom": "S209", "bonds_angstrom": {"Si94": 2.283, "Si80": 2.324, "Si77": 2.326}, "bond_angles_degrees": [109.4, 109.7, 113.6], "iao_charge": -0.15}, {"atom": "Si95", "bonds_angstrom": {"Si98": 2.265, "Si84": 2.319, "Si103": 2.334}, "bond_angles_degrees": [100.7, 111.4, 125.5], "iao_charge": -0.14, "iao_charge_in_the_clean_stack": -0.11}], "new_bonds_angstrom": {"Si77–S209": 2.33, "Si80–S209": 2.32, "Si94–S209": 2.28}, "largest_move_of_a_host_atom_angstrom": {"within 5 Å": 0.39, "beyond": 0.18}, "hirshfeld_spins": {"Si95": 0.48, "S209": 0.07}, "hyperfine_couplings_MHz": [{"atom": "Si95", "isotope": "Si-29", "isotropic": -290.1, "principal_values": [-419.8, -226.4, -224.0]}, {"atom": "S209", "isotope": "S-33", "isotropic": 113.8, "principal_values": [110.7, 111.2, 119.4]}, {"atom": "Si105", "isotope": "Si-29", "isotropic": -66.9, "principal_values": [-75.1, -63.1, -62.4]}, {"atom": "Si84", "isotope": "Si-29", "isotropic": 7.1, "principal_values": [4.8, 7.5, 9.1]}], "localised_orbitals": [{"eV": 0.86, "spin": "down", "filling": 0.0, "share_on_the_near_atoms": 0.57, "largest_shares": {"Si95": 0.23, "S209": 0.06, "Si94": 0.05, "Si77": 0.04}}], "included_correction_for_periodic_images_eV": 0.03}], "passivated_in_HSE06": [{"charge": "+1", "net_spin_moment_mu_B": 0, "atoms": [{"atom": "S209", "bonds_angstrom": {"Si94": 2.258, "Si77": 2.275, "Si80": 2.298}, "bond_angles_degrees": [111.7, 114.0, 119.1], "iao_charge": -0.18}, {"atom": "H210", "bonds_angstrom": {"Si95": 1.472}, "iao_charge": -0.1}], "new_bonds_angstrom": {"Si77–S209": 2.27, "Si80–S209": 2.3, "Si94–S209": 2.26, "Si95–H210": 1.47}, "largest_move_of_a_host_atom_angstrom": {"within 5 Å": 0.56, "beyond": 0.32}, "included_correction_for_periodic_images_eV": 0.02, "near_atoms_angstrom": {"S209": [0.25, -0.32, -0.26], "H210": [-0.18, 1.17, 1.41], "Si80": [1.47, 1.27, -1.38], "Si77": [-1.31, -1.52, -1.41], "Si94": [1.54, -1.57, 1.1], "Si95": [-1.29, 2.03, 1.83], "Si66": [-2.61, -0.03, -2.69], "Si71": [0.05, 2.65, -2.68], "Si88": [2.68, 2.66, 0.15], "Si82": [-2.69, -2.66, 0.17], "Si70": [2.84, -0.08, -2.73], "Si102": [3.12, -0.44, 2.44], "Si69": [0.03, -2.84, -2.79], "Si98": [-2.78, 0.62, 2.8], "Si63": [-1.28, 1.32, -4.07], "Si62": [1.42, -1.41, -4.07], "Si96": [1.31, 4.11, 1.46], "Si91": [4.18, 1.31, 1.35], "Si103": [-0.01, 3.33, 3.27]}}, {"charge": "0", "net_spin_moment_mu_B": 1, "atoms": [{"atom": "S209", "bonds_angstrom": {"Si95": 2.26, "Si80": 2.263, "Si94": 2.411}, "bond_angles_degrees": [109.1, 111.9, 139.0], "iao_charge": -0.27}, {"atom": "H210", "bonds_angstrom": {"Si77": 1.472}, "iao_charge": -0.09}], "new_bonds_angstrom": {"Si77–H210": 1.47, "Si80–S209": 2.26, "Si94–S209": 2.41, "Si95–S209": 2.26}, "largest_move_of_a_host_atom_angstrom": {"within 5 Å": 0.35, "beyond": 0.15}, "hirshfeld_spins": {"Si94": 0.24, "Si95": 0.13, "S209": 0.11, "Si86": 0.06}, "hyperfine_couplings_MHz": [{"atom": "Si94", "isotope": "Si-29", "isotropic": -289.0, "principal_values": [-350.3, -259.8, -256.9]}, {"atom": "S209", "isotope": "S-33", "isotropic": 252.6, "principal_values": [242.4, 255.1, 260.3]}, {"atom": "Si95", "isotope": "Si-29", "isotropic": -194.4, "principal_values": [-225.5, -180.4, -177.5]}, {"atom": "Si89", "isotope": "Si-29", "isotropic": -48.5, "principal_values": [-56.8, -45.9, -42.7]}], "localised_orbitals": [{"eV": 0.61, "spin": "up", "filling": 1.0, "share_on_the_near_atoms": 0.58, "largest_shares": {"Si94": 0.21, "Si95": 0.12, "S209": 0.1, "Si86": 0.06}}], "included_correction_for_periodic_images_eV": 0.0}, {"charge": "−1", "net_spin_moment_mu_B": 0, "atoms": [{"atom": "S209", "bonds_angstrom": {"Si94": 2.153, "Si77": 2.184}, "bond_angles_degrees": [119.2], "iao_charge": -0.36}, {"atom": "H210", "bonds_angstrom": {"Si95": 1.488}, "iao_charge": -0.08}], "new_bonds_angstrom": {"Si77–S209": 2.18, "Si94–S209": 2.15, "Si95–H210": 1.49}, "largest_move_of_a_host_atom_angstrom": {"within 5 Å": 0.36, "beyond": 0.2}, "localised_orbitals": [{"eV": 0.72, "spin": "both", "filling": 1.0, "share_on_the_near_atoms": 0.64, "largest_shares": {"Si80": 0.35, "S209": 0.08, "Si70": 0.06, "Si71": 0.06}}], "included_correction_for_periodic_images_eV": 0.04}], "hydrogen's_vibrations_in_r²SCAN": {"charge": "+1", "stretches_with_only_that_bond's_atoms_moving_per_cm": [{"bond": "Si95–H210", "length_angstrom": 1.474, "with_H": {"harmonic": 2260, "anharmonic_fundamental": 2189}, "with_D": {"harmonic": 1626, "anharmonic_fundamental": 1589}}], "harmonic_modes_of_its_H_with_all_other_atoms_held_per_cm": [503, 660, 2230], "their_zero_point_energy_eV": {"H": 0.21, "D": 0.149}}, "higher_forms_with_the_passivant": {"charge +1": {"r²SCAN": [{"eV_higher": 0.31, "net_spin_moment_mu_B": 0, "new_bonds_angstrom": {"Si77–S209": 2.31, "Si80–S209": 2.3, "Si84–Si98": 2.36, "Si94–S209": 2.33, "Si95–O203": 1.65, "Si95–H210": 1.49}, "broken_bonds_angstrom": {"Si84–Si95": 3.93, "Si98–O203": 3.02}}, {"eV_higher": 0.41, "net_spin_moment_mu_B": 0, "new_bonds_angstrom": {"Si77–S209": 2.34, "Si80–S209": 2.25, "Si94–H210": 1.47, "Si95–S209": 2.31}}, {"eV_higher": 0.44, "net_spin_moment_mu_B": 0, "new_bonds_angstrom": {"Si77–H210": 1.47, "Si80–S209": 2.33, "Si94–S209": 2.3, "Si95–S209": 2.27}}, {"eV_higher": 0.48, "net_spin_moment_mu_B": 0, "new_bonds_angstrom": {"Si77–S209": 2.33, "Si80–S209": 2.36, "Si90–Si95": 2.41, "Si94–S209": 2.38, "Si95–S209": 2.41, "Si98–O108": 1.64, "Si103–H210": 1.5}, "broken_bonds_angstrom": {"Si90–O108": 3.26, "Si95–Si98": 3.18, "Si95–Si103": 3.64}}, {"eV_higher": 2.24, "net_spin_moment_mu_B": 0, "new_bonds_angstrom": {"Si77–S209": 2.49, "Si94–S209": 2.36, "Si95–S209": 2.46, "S209–H210": 1.44}}]}, "charge 0": {"HSE06": [{"eV_higher": 0.06, "net_spin_moment_mu_B": 1, "new_bonds_angstrom": {"Si77–S209": 2.19, "Si80–S209": 2.23, "Si95–H210": 1.47}}], "r²SCAN": [{"eV_higher": 0.07, "net_spin_moment_mu_B": 1, "new_bonds_angstrom": {"Si77–S209": 2.22, "Si80–S209": 2.21, "Si94–H210": 1.47}}, {"eV_higher": 1.39, "net_spin_moment_mu_B": 1, "new_bonds_angstrom": {"Si77–S209": 2.33, "Si80–S209": 2.3, "Si94–S209": 2.31, "Si101–H210": 1.63}}, {"eV_higher": 1.55, "net_spin_moment_mu_B": 1, "new_bonds_angstrom": {"Si77–S209": 2.37, "Si94–S209": 2.3, "S209–H210": 1.44}}]}, "charge −1": {"HSE06": [{"eV_higher": 0.05, "net_spin_moment_mu_B": 0, "new_bonds_angstrom": {"Si77–H210": 1.47, "Si80–S209": 2.24, "Si94–S209": 2.46, "Si95–S209": 2.25}}], "r²SCAN": [{"eV_higher": 0.07, "net_spin_moment_mu_B": 0, "new_bonds_angstrom": {"Si77–S209": 2.19, "Si94–S209": 2.15, "Si95–H210": 1.49}}, {"eV_higher": 0.12, "net_spin_moment_mu_B": 0, "new_bonds_angstrom": {"Si77–S209": 2.15, "Si80–S209": 2.2, "Si95–H210": 1.48}}, {"eV_higher": 0.25, "net_spin_moment_mu_B": 0, "new_bonds_angstrom": {"Si80–S209": 2.2, "Si94–S209": 2.18, "Si95–H210": 1.48}}, {"eV_higher": 1.26, "net_spin_moment_mu_B": 0, "new_bonds_angstrom": {"Si77–S209": 2.32, "Si80–S209": 2.3, "Si94–S209": 2.29, "Si101–H210": 1.62}}, {"eV_higher": 1.33, "net_spin_moment_mu_B": 0, "new_bonds_angstrom": {"Si77–S209": 2.38, "Si94–S209": 2.32, "S209–H210": 1.43}}]}}, "charges_tried_and_not_held_with_the_passivant": {"r²SCAN": {"+3": "a hole lay in the stack's own filled states, wholly or in part", "+2": "a hole lay in the stack's own filled states, wholly or in part"}}, "run_times": ["r²SCAN relaxation in our DFT code, 31 runs (208 to 209 atoms): 37 to 818 s each on 16 vCPUs (AMD EPYC, Intel Xeon).", "search of the defect's forms with the learned potential PET-MAD, 6 runs (208 to 209 atoms): 206 to 384 s each on 16 vCPUs (AMD EPYC, Intel Xeon).", "r²SCAN single point with a search for lower states in our DFT code, 4 runs (208 to 209 atoms): 67 to 288 s each on 16 vCPUs (AMD EPYC, Intel Xeon).", "r²SCAN rough single points on the proposed forms in our DFT code, 14 runs (208 to 209 atoms): 41 to 121 s each on 16 vCPUs (AMD EPYC, AMD EPYC 9755, Intel Xeon, Intel Xeon 6975P-C).", "r²SCAN relaxation in our DFT code, 52 runs (208 to 209 atoms): 10 to 20 s each on one H100.", "relaxations with a learned potential, and not DFT, 18 runs (208 to 209 atoms): 4 to 14 s each on one shared H100.", "r²SCAN single point with a search for lower states in our DFT code, 6 runs (208 to 209 atoms): 10 to 17 s each on one H100.", "HSE06 relaxation in our DFT code (208 atoms): 17 s on one H200.", "HSE06 single point with a search for lower states in our DFT code (208 atoms): 27 s on one H200.", "HSE06 relaxation in our DFT code, 8 runs (208 to 209 atoms): 13 to 27 s each on one H100.", "HSE06 single point with a search for lower states in our DFT code, 6 runs (208 to 209 atoms): 27 to 30 s each on one H100.", "HISS single point with a search for lower states in our DFT code, 6 runs (208 to 209 atoms): 40 to 42 s each on one H100.", "HISS single point with a search for lower states in our DFT code (208 atoms): 50 s on one H200.", "TASK single point with a search for lower states in our DFT code, 6 runs (208 to 209 atoms): 10 to 12 s each on one H100.", "TASK single point with a search for lower states in our DFT code (208 atoms): 72 s on 16 vCPUs (AMD EPYC).", "r²SCAN displacements of hydrogen in our DFT code (209 atoms): 420 s on 16 vCPUs (AMD EPYC 9755).", "HSE06 relaxation in our DFT code, 4 runs (209 atoms): 317 to 896 s each on 16 vCPUs (Intel Xeon, Intel Xeon 6975P-C, Intel Xeon Platinum 8488C).", "HSE06 single point with a search for lower states in our DFT code, 3 runs (209 atoms): 700 to 925 s each on 16 vCPUs (AMD EPYC)."]}